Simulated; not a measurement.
{"formula": "Pd", "space_group": "Fm-3m", "property": "the thermal expansion, the Grüneisen parameter, and the volume and bulk modulus when warm", "method": {"name": "quasi-harmonic phonons, starting from the crystal as relaxed in r²SCAN", "program": "The DFT code; the learned potential PET-OMAD; the learned potential PET-MAD; the learned potential PET-OMat", "settings": {"functional": "PBEsol", "axes": false}, "run_in": "PBEsol", "by_quantity": ["bulk modulus: PBEsol, Reuss's bound at 300 K, on the crystal relaxed again in that", "Grüneisen parameter, linear thermal expansion: PBEsol, quasi-harmonic to first order, at 300 K, on the crystal relaxed again in that", "heat capacity: PBEsol, quasi-harmonic to first order, at constant pressure, with the electrons' part, if any, at 300 K, on the crystal relaxed again in that", "mean linear thermal expansion: PBEsol, quasi-harmonic to first order, on the crystal relaxed again in that"], "in_general": "Phonons at a few wavevectors are calculated with the crystal pulled and pushed, after relaxing it in the chosen functional. Grüneisen's relation gives the expansion, at the volume of 0 K. Further anharmonicity and magnetic disorder are left out. For 50 simple crystals at 300 K, PBEsol and r²SCAN were typically 5–10% off measurement, and one time in ten a quarter off (Adachi, 2009; Corruccini and Gniewek, 1961; others). The DFT code gives the forces and stresses. Our own scripts take the compliance and the phonons by finite differences, and sum over the modes. Learned potentials, on structures that they relaxed, usually guide the choice of wavevectors and swelling.", "caveats": ["Learned potentials only chose its wavevectors and screened its stability.", "Here the full approximation takes each frequency as a straight line in the strain. In our test on seven cubic crystals, a fifth to a third of its rise over the first-order value came from that simplification.", "This first-order formula was chosen here over the full quasi-harmonic one because it matched measured expansions better, and this crystal may have been among those compared."]}, "structure": {"cell": {"a": 3.912}, "sites": [["Pd", "4a", 0, 0, 0]], "relaxed_in": "r²SCAN", "starting_structure": "a measured one from the Crystallography Open Database"}, "values": {"mean_linear_thermal_expansion_at_300_K_by_PBEsol_in_10⁻⁶/K": 10.8, "mean_linear_thermal_expansion_from_300_to_1000_K_by_PBEsol_in_10⁻⁶/K": 11.5, "mean_Grüneisen_parameter_at_300_K_by_PBEsol": 2.25, "thermal_pressure_coefficient_at_300_K_by_PBEsol_in_MPa/K": 6.45, "Reuss_bulk_modulus_at_300_K_by_PBEsol_in_GPa": "192.7 (and 202.7 at 0 K without vibrations)", "heat_capacity_at_constant_pressure_at_300_K_by_PBEsol_in_J/(K·mol_of_atoms)": 25.8, "volume_at_300_K_with_vibrations_by_PBEsol_in_Å³_per_atom": "14.7 (and 14.55 without them)", "mean_linear_thermal_expansion_at_300_K_in_the_full_quasi-harmonic_approximation_by_PBEsol_in_10⁻⁶/K": 11.6, "share_of_the_positive_part_of_the_expansion_at_300_K_that_modes_with_a_negative_Grüneisen_parameter_cancel_by_PBEsol_in_%": 0}, "notes_on_the_results": {"notes": ["Thermal expansion, quasi-harmonic to first order, in the DFT code with PBEsol, after relaxing the crystal again in that method, to 14.55 Å³ per atom. There it has lost its moments, so these are the phonons of another electronic state. The phonons are frozen waves at 6 special wavevectors, in supercells of up to 6 atoms, with the crystal pulled and pushed by up to 0.8%. The wavevectors were chosen by the learned potentials PET-OMAD and PET-MAD, which give 13.3 and 13.2 × 10⁻⁶/K for the mean coefficient, on structures that the potentials relaxed and DFT didn't. In our tests such a set typically missed a denser one's mean coefficient by 1%, and one time in ten by 4%.", "At 300 K the mean linear coefficient is 10.8 × 10⁻⁶/K. The mean coefficient is 7.5 at 100 K, 10.1 at 200 K, 11.1 at 400 K, 11.3 at 500 K, 11.6 at 700 K, 11.9 at 1000 K and 12.1 at 1300 K, and averages 11.5 from 300 to 1000 K. The modes and the stiffness are kept as at 0 K, so a real crystal's coefficient usually rises further when hot.", "At 300 K the coefficient is the mean Grüneisen parameter, 2.25, times the heat capacity, 2.87 J/(K cm³), over three times the bulk modulus, 199.3 GPa by Reuss's bound, all at the volume that zero-point motion gives at 0 K. The first two multiply to the thermal pressure coefficient, by which the pressure rises at fixed volume: 6.45 MPa/K. The full quasi-harmonic approximation, which lets the crystal soften as it swells, gives 11.6 × 10⁻⁶/K, which is no surer. Here the full approximation takes each frequency as a straight line in the strain. In our test on seven cubic crystals, a fifth to a third of its rise over the first-order value came from that simplification.", "The lowest third of the modes, at 99 cm⁻¹ on average, have a Grüneisen parameter of 2.16, and add 3.3 × 10⁻⁶/K to the mean coefficient. For the middle third (149 cm⁻¹) those are 2.33 and 3.5, and for the highest (202 cm⁻¹) 2.52 and 3.7. In our test, a finer set of wavevectors typically moved such a parameter by under 0.1, but by up to 0.4, and a frequency by up to 6%. The electrons add 0.3 × 10⁻⁶/K to the mean coefficient. No mode at these wavevectors has a negative Grüneisen parameter.", "Zero-point motion changes the static crystal's volume by +0.36%, and warming to 300 K by a further +0.69%, which makes 14.70 Å³ per atom. That takes the bulk modulus from the static crystal's 202.7 GPa to 192.7. The heat capacity at 300 K is 25.2 J/(K·mol of atoms) at constant volume, and 25.8 at constant pressure. Of each, 1.4 is the electrons'.", "The calculated modes' frequencies follow, in cm⁻¹ at the volume of 0 K, with each one's Grüneisen parameter under an even pressure in brackets. At q = (1/6, 1/6, 1/6), which stands for 7.4% of the zone: 2 × 47 (2.05), 118 (2.48). At L, which stands for 3.7% of the zone: 2 × 114 (2.08), 232 (2.55). At q = (1/2, 1/6, 1/6), which stands for 22.2% of the zone: 100 (2.24), 110 (2.20), 185 (2.49). At q = (1/2, 1/2, 1/6), which stands for 22.2% of the zone: 104 (2.00), 139 (2.33), 210 (2.53). At q = (5/6, 1/6, 1/6), which stands for 22.2% of the zone: 147 (2.23), 160 (2.37), 213 (2.51). At q = (5/6, 1/2, 1/6), which stands for 22.2% of the zone: 133 (2.27), 171 (2.50), 203 (2.55). Here q is in the reciprocal axes of the conventional cell.", "In DFT the crystal is stable at the wavevectors that were calculated, near the volume that zero-point motion gives it, and hasn't been tested elsewhere. The electrons are smeared by 0.25 eV, which can hide an instability that comes from states near the Fermi level. The crystal is stable throughout the zone in the learned potentials PET-OMAD, PET-MAD and PET-OMat, on structures that the potentials relaxed and DFT didn't. Left out are defects, melting and other changes of phase, and any anharmonicity beyond the modes' shift with strain."], "on_the_method": {"caveats": ["The wavevectors were chosen by the learned potentials PET-OMAD and PET-MAD, which give 13.3 and 13.2 × 10⁻⁶/K for the mean coefficient, on structures that the potentials relaxed and DFT didn't. In our tests such a set typically missed a denser one's mean coefficient by 1%, and one time in ten by 4%.", "For the middle third (149 cm⁻¹) those are 2.33 and 3.5, and for the highest (202 cm⁻¹) 2.52 and 3.7. In our test, a finer set of wavevectors typically moved such a parameter by under 0.1, but by up to 0.4, and a frequency by up to 6%."]}}, "run_times": {"this_calculation": ["PBEsol single point, 19 runs: from 1 s (1 atom, 25×25×25 k-mesh) to 17 s (6 atoms, 7×7×7 k-mesh) on 4 vCPUs, summing to 2.4 min.", "PBEsol relaxation, 4 runs (1 atom): from 3 s (18×18×18 k-mesh, 5 steps) to 8 s (24×24×24 k-mesh, spin-polarised, 2 steps) on 4 vCPUs, summing to 23 s.", "The learned potential PET-OMAD, relaxation, and quasi-harmonic phonons in supercells (1-atom unit cell): 23 s on 4 vCPUs (Intel Xeon).", "The learned potential PET-MAD, relaxation, and quasi-harmonic phonons in supercells (1-atom unit cell): 34 s on 4 vCPUs (Intel Xeon).", "The learned potential PET-OMat, relaxation, and quasi-harmonic phonons in supercells (1-atom unit cell): 24 s on 4 vCPUs (Intel Xeon).", "Together these used 16 vCPU-minutes."]}}